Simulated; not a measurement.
{"compound": "Hf(C17H29)(C7H7)", "formula": "C24H36Hf", "g_per_mol": 503.0, "ligands_with_charges_guessed_from_their_bond_lengths": {"C17H29": "CC(C)(C)c1cc(C(C)(C)C)[c-](C(C)(C)C)c1, bound by 5 C in the start", "C7H7": "C1=CC=C[CH-]C=C1, bound by 7 C in the start"}, "crystal": "This packing is hypothetical. The start is the measured structure of Zr(C17H29)(C7H7) (at 100 K, Glöckner et al., 2012, doi:10.1039/c2dt12132h; COD 7019077), with its Zr replaced by Hf. A real crystal of the compound, if there is one, may pack or join in another way, which would probably make it less volatile. As it's used here, it's in P2_1/c and is made of molecules, with 4 C24H36Hf in a primitive cell.", "method": "Plane-wave PAW DFT in VASP 6.6.1, at 520 eV, without spin–orbit coupling. rev-vdW-DF2 relaxed the crystal, with its cell and in its starting symmetry unless a mode at Γ proved clearly unstable, and the free molecule. r²SCAN-D4, r²SCAN+rVV10 and, in all but the dearest crystals, PBE0-D4 are single points on those structures. The compound is taken to stay this crystal and to evaporate whole: melting, other crystal forms, the loss of a ligand and decomposition weren't calculated, so a value doesn't show that it can be sublimed. Each molecule is in a cube that keeps it over 9 Å from its images, with a dipole correction. The crystal's k-mesh is 2×2×1 for its energies, in a primitive cell of 9.9×10.1×20.9 Å, and repeats over at least 10.5 Å for its relaxation. PBE0's exact exchange is cut off at 7 Å in both phases. No larger or smaller molecule was tried in the vapour. Its vibrations weren't calculated, so it has no vapour pressure, and the crystal's stability is untested.", "known_errors": ["In a check against measurements, rev-vdW-DF2 met our marks for enthalpies and temperatures, but missed our mark for changes between like compounds. They're mostly halides, carbonyls, cyclopentadienyls and β-diketonates, with no amide or alkoxide. Some vibrations, single points and gases' shapes were redone after its first scores.", "On 69 measured crystals the enthalpy's mean error was 13% in rev-vdW-DF2, 13% in r²SCAN-D4, 19% in r²SCAN+rVV10 and 11% in PBE0-D4, with biases of +8%, +3%, +17% and +3%. Part of that is the measurements', as two of one compound differ by 13% on average, in the 39 that have several. In rev-vdW-DF2 the change between 92 like pairs was off by 14 kJ/mol (81% of its mean size), with the right sign in 40 of the 53 changes of 10 kJ/mol or more.", "On 29, the kelvins at which a measured pressure is reached were off by 8%, 12%, 8% and 12%, in that order of methods, and the pressures by a mean 1.0, 1.6, 1.0 and 1.7 powers of ten. For the 16 metal-organics, hypothetical packings included, log10 of the calculated pressure over the measured one averaged +1.2, +1.9, +0.1 and +2.4, and 9 M(acac)3's entropies of sublimation were 12 to 20% too high, which r²SCAN+rVV10's high enthalpies offset.", "Hypothetical packings were off by 24% in 25 enthalpies and 15% in 6 temperatures, in rev-vdW-DF2. The worst temperature, ZrBr4's, was off by -44%.", "A second DFT program, our DFT code, repeated 44 early crystals' static energies on the same structures. It differed by a mean 1.5% in r²SCAN+rVV10, but was always lower in rev-vdW-DF2: by 4 to 7% for compounds with carbon, and by up to 18% for halides.", "In small crystals, 680 eV (six tested) or finer grids (five) moved the static energies by 0.6% at most. Another 3 Å on the least vacuum and the mesh's least repeat (eleven) moved them by up to 0.3%, or 2% in SbI3. A larger cell for the vibrations moved six crystals' entropies by up to 1.6%, and their lowest optical modes by up to 7%, but in 39 whose first cell had forces of over 0.04 eV/Å it moved the entropy by up to 6%, and in 17 of those a low mode by 10 to 58%. ", "For a random 30 early molecules of over 35 atoms, a longer search of the gas's shapes, from another seed, gained at most 0.6 kJ/mol (0.3% of the static energy). "], "spin": {"net_unpaired_electrons": "0", "about": "The lowest that was found in r²SCAN, for the molecule in its starting shape. It's held in both phases, with the crystal's molecules parallel.", "others_in_kJ_per_mol_above_it": {"2": 185}}, "sublimation": [{"change": "Hf(C17H29)(C7H7), crystal → Hf(C17H29)(C7H7), gas", "static_energy_kJ_per_mol": {"rev-vdW-DF2": 132.9, "r²SCAN-D4": 113.0, "r²SCAN+rVV10": 138.4, "PBE0-D4": 104.7, "range": "33.7 kJ/mol, 28% of their mean size"}, "enthalpy_at_298_K_kJ_per_mol_guessed_as_2RT_less": {"rev-vdW-DF2": 128.0, "r²SCAN-D4": 108.0, "r²SCAN+rVV10": 133.4, "PBE0-D4": 99.7, "range": "33.7 kJ/mol, 29% of their mean size"}}], "parts_of_the_first_static_energy_kJ_per_mol": {"parting_the_rigid_molecules_in_rev-vdW-DF2": 138.4, "their_relaxing_in_the_gas_in_rev-vdW-DF2": -5.5, "the_D4_term_of_r²SCAN-D4": 81.2, "the_D4_term_of_PBE0-D4": 128.1}, "in_rev-vdW-DF2": {"mean_bonds_Å": {"relaxed_crystal": {"Hf–C": 2.388}, "gas": {"Hf–C": 2.382}}, "crystal": {"density_g_per_cm3": 1.619, "short_contacts_between_molecules_Å": {"H···H": 2.04, "C···C": 3.31, "C···H": 2.84}, "space_group": "P2_1/c", "hall_symbol": "-P 2ybc", "cell_Å_and_degrees": [9.944, 20.873, 12.855, 90.0, 129.317, 90.0], "fractional_sites": "Hf 0.5276 0.8345 0.7958; C 0.0272 0.8832 0.0220; C 0.0118 0.9183 0.8291; C 0.9519 0.8043 0.8442; C 0.5097 0.0409 0.8513; C 0.2932 0.0481 0.6049; C 0.2500 0.9724 0.7341; C 0.1063 0.8996 0.4351; C 0.2801 0.9506 0.3759; C 0.2827 0.8332 0.4037; C 0.9299 0.8737 0.8712; C 0.3840 0.0004 0.7233; C 0.2788 0.8979 0.4594; C 0.2939 0.8061 0.7858; C 0.2927 0.7658 0.6949; C 0.4366 0.8218 0.9227; C 0.4338 0.7307 0.7192; C 0.6145 0.8014 0.0032; C 0.6110 0.7275 0.8401; C 0.6919 0.7590 0.9663; C 0.6685 0.9377 0.8248; C 0.5992 0.8722 0.6557; C 0.7392 0.8917 0.7893; C 0.4870 0.9482 0.7145; C 0.4423 0.9057 0.6069; H 0.0277 0.9341 0.0454; H 0.1636 0.8677 0.0817; H 0.9670 0.8552 0.0558; H 0.9470 0.9127 0.7213; H 0.1507 0.9067 0.8876; H 0.0014 0.9689 0.8473; H 0.9038 0.7700 0.8789; H 0.0903 0.7942 0.8968; H 0.8804 0.7958 0.7361; H 0.6092 0.0645 0.8519; H 0.5750 0.0121 0.9437; H 0.4339 0.0784 0.8542; H 0.1899 0.0260 0.5077; H 0.3865 0.0709 0.5971; H 0.2329 0.0865 0.6219; H 0.1515 0.9425 0.6477; H 0.1826 0.0116 0.7423; H 0.3166 0.9428 0.8253; H 0.0809 0.9457 0.4604; H 0.1027 0.8619 0.4934; H 0.9982 0.8907 0.3274; H 0.1664 0.9449 0.2689; H 0.3976 0.9466 0.3851; H 0.2778 0.9993 0.4071; H 0.2966 0.7927 0.4647; H 0.3886 0.8304 0.3982; H 0.1604 0.8268 0.3004; H 0.1729 0.8317 0.7421; H 0.1709 0.7646 0.5918; H 0.4096 0.8579 0.9687; H 0.4074 0.7078 0.6313; H 0.7043 0.8240 0.1022; H 0.6989 0.7019 0.8311; H 0.8331 0.7539 0.0406; H 0.7425 0.9623 0.9211; H 0.6086 0.8369 0.5982"}, "gas": {"Hf(C17H29)(C7H7)": {"search": "The learned potential OrbMol-v2 relaxed 32 shaken starts, with any groups turned, and no other isomer tried. DFT relaxed the shape that it has in the crystal's start, and the potential's lowest. They ended within 0.3 kJ/mol. One ring was then turned halfway to its next atom and it was relaxed again, which gained under 0.3 kJ/mol, if anything.", "ligand_atoms_at_bonding_distance": "Hf has 12 C", "dipole_D": 2.82, "structure_Å": "Hf -0.562 0.392 0.449; C -2.515 -2.734 -1.254; C -1.088 -2.700 -3.313; C -2.583 -0.758 -2.794; C 1.960 -2.952 1.514; C 3.773 -1.890 0.219; C 2.680 -0.691 2.163; C 3.311 1.664 -0.216; C 3.394 0.530 -2.463; C 1.774 2.364 -2.007; C -1.678 -1.835 -2.177; C 2.440 -1.601 0.942; C 2.465 1.131 -1.382; C -0.334 2.487 1.421; C -1.360 2.570 0.424; C -0.168 1.502 2.451; C -2.467 1.687 0.210; C -0.976 0.352 2.731; C -2.822 0.500 0.932; C -2.154 -0.101 2.050; C 0.210 -1.801 -0.350; C 0.241 -0.071 -1.815; C -0.505 -1.218 -1.432; C 1.407 -1.056 -0.068; C 1.422 0.063 -1.004; H -1.919 -3.571 -0.857; H -3.359 -3.166 -1.814; H -2.918 -2.164 -0.403; H -0.495 -2.083 -4.006; H -1.894 -3.188 -3.885; H -0.429 -3.483 -2.905; H -3.032 -0.124 -2.015; H -3.395 -1.232 -3.368; H -2.025 -0.107 -3.485; H 1.838 -3.712 0.727; H 1.008 -2.849 2.058; H 2.712 -3.323 2.227; H 4.277 -0.977 -0.120; H 3.604 -2.532 -0.660; H 4.460 -2.415 0.902; H 2.948 0.335 1.893; H 3.495 -1.107 2.780; H 1.773 -0.650 2.784; H 3.956 0.899 0.230; H 2.670 2.088 0.573; H 3.969 2.467 -0.585; H 4.129 1.282 -2.794; H 2.806 0.213 -3.339; H 3.943 -0.346 -2.093; H 1.034 2.798 -1.317; H 1.270 2.128 -2.955; H 2.533 3.131 -2.226; H 0.467 3.222 1.340; H -1.233 3.355 -0.323; H 0.746 1.590 3.038; H -3.065 1.894 -0.679; H -0.594 -0.318 3.504; H -3.659 -0.066 0.522; H -2.545 -1.068 2.372; H -0.100 -2.697 0.180; H -0.034 0.605 -2.621"}}}, "run_times": ["r²SCAN single point on a molecule, to choose its spin, in VASP, 2 runs (61 atoms): 86 to 89 s each on 16 vCPUs (AMD EPYC, Intel Xeon).", "rev-vdW-DF2 relaxation of a crystal and its cell in VASP (244 atoms): 3,777 s on 32 vCPUs (AMD EPYC).", "single points on a crystal, up to r²SCAN+rVV10, in VASP (244 atoms): 1,027 s on 32 vCPUs (AMD EPYC).", "single points on a crystal, up to PBE0, in VASP (244 atoms): 6,337 s on 32 vCPUs (AMD EPYC).", "rev-vdW-DF2 single point on a molecule in its crystal's shape, in VASP (61 atoms): 167 s on 16 vCPUs (AMD EPYC).", "a search of a molecule's shapes, with the learned potential OrbMol-v2 (61 atoms): 339 s on 8 vCPUs (AMD EPYC).", "rev-vdW-DF2 relaxation of a molecule in VASP, 3 runs (61 atoms): 1,679 to 1,788 s each on 16 vCPUs (AMD EPYC).", "single points on a molecule, up to r²SCAN+rVV10, in VASP (61 atoms): 669 s on 16 vCPUs (AMD EPYC).", "single points on a molecule, up to PBE0, in VASP (61 atoms): 262 s on 16 vCPUs (AMD EPYC)."]}